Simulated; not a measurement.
{"step": "Ir(C2H4)2(Cp)* → Ir(C2H4)2* + (Cp)*", "covered_by": "(Cp)*, 3 in the cell, or 1.6 a nm²", "abbreviations": {"Cp": "cyclopentadienyl, C5H5"}, "face": "Ir(211)", "about": "Part of a network of reactions for the thermal atomic layer deposition of Ir on itself. The slab was cut from the crystal at rev-vdW-DF2's lattice (a = 3.859 Å), and is 8.5 Å thick, with its lowest 50% of atoms held. It has (111) terraces three atoms wide, between (100) steps. In rev-vdW-DF2's tests of this slab with Cl, CO and an adatom, a finer k-mesh than the energies' moved an energy of adsorption by up to 0.008 eV (0.4%), a wider cell (where the site was the same) by 0.009 eV (0.5%), and more held layers by 0.02 eV (1.2%), where the percentages are of those energies' mean size.", "method": "Plane-wave PAW DFT in our DFT code. rev-vdW-DF2 made the structures and vibrations, from starts that learned potentials proposed, and r²SCAN+rVV10, optB88-vdW and RPBE are single points on those structures. optB88-vdW is close kin to rev-vdW-DF2, so their agreement shows little. RPBE has no dispersion, so it binds large fragments too weakly, to the slab and to each other. A star marks what is adsorbed. Energies are electronic, with no zero-point energy unless they say so. PET-MAD ran with D3 dispersion. The slab is Ir120, with its lowest 60 atoms held, in a cell of 1.82 nm² by 25 Å, with a dipole correction. Its k-mesh is 2×2 shifted for structures and 2×2 shifted for energies, which are extrapolated from a Gaussian smearing of 0.2 eV. Each energy had a search for lower electronic states. rev-vdW-DF2's also tested for a magnet, and the other methods have spin only where it found one. In a bond or a structure the slab's atoms are marked (s) and the layer's (l), and z is from the slab's highest atom under the layer alone. Atoms count as bonded within 1.22 times the sum of their covalent radii plus 0.1 Å, and hollows of different stacking aren't told apart. Wavenumbers are with the slab held still, so by the reduced mass the stretch of a bond to one of its atoms is too low, by up to about half where that atom is much the lighter. The layer is held still too, so the stretch of a heavy atom's bond to one of its light atoms can be several times too low. The layer's copies are spectators, and whatever the equation names is added to them. Every structure has that same count, which stay whole on the slab but are arranged anew, and its energy is taken against the layer alone, as its own search arranged it, which needn't be the lowest way. What is added can squeeze the spectators into the rest of a small cell, which can cost more than on a wide face at this coverage. Only a metal atom that is added, bare or in a complex, may bond to spectators, and not if one of its ligands is their like. Any other bond to one counts as another species, and so as another step. Whether such a layer would form, or last at a process's temperature, isn't tested here. Each reactant and product is at its lowest found, in a cell of its own with the whole layer. But Ir(C2H4)2(Cp)* was sought by landing the free molecule, so a lower form may lie behind a barrier. A path may pass through such a form, and the values still count from the given one.", "the_layer_alone_in_rev-vdW-DF2": {"copies_by_their_bonds": {"C to 1 Ir (×5)": 3}}, "search": "The learned potential PET-MAD began 32 scans, tried tops in 96 further arrangements of the spectators, and refined the lowest. A further search put DFT's top on the clean face among the spectators. DFT tried only the lowest few paths, and a lower one may exist. Moves between sites, of the spectators too, are taken to be faster than the step.", "known_errors": ["Against 15 barriers of small molecules on Ru, Rh, Ir and NiAl, derived from measurements (three are those of functionals that match molecular beams, one of them RPBE), the mean absolute error was 0.41 eV (46% of the mean size) in rev-vdW-DF2, 0.50 (55%) in r²SCAN+rVV10, 0.35 (39%) in optB88-vdW and 0.16 (18%) in RPBE. On average rev-vdW-DF2 put the 7 from the gas 0.56 eV (77%) too low, the 5 splittings on the surface 0.29 eV (31%) too low and the 3 recombinations 0.28 eV (22%) too high. In rev-vdW-DF2, 29 differences between them of over 0.2 eV (0.87 on average) were 58% off, and 86% had the right sign. So rev-vdW-DF2 missed our pass mark (0.2 eV and 25%, with differences under 50% off and 85% right in sign). RPBE met it. Trends between faces are barely tested. No measured case had a halogen, a precursor or a large ligand, or was on Mo or a silicide.", "In all 26 whole reactions that were checked against tabulated enthalpies (of metal halides, carbonyls and RuO₄), all four methods put the way from the gaseous precursor to the film too far uphill, by a mean 1.6 to 1.9 eV a molecule (47% to 57% of the mean size). Their spread doesn't show this error, and how it's shared among the steps is unknown.", "That check is of clean faces. Among spectators only two values were checked, water's binding among O on Ru and CO's barrier to burning among O on Rh (with 0.44 of a layer, against the measured 0.5), and the mean absolute error was 0.18 eV (20% of the mean size) in rev-vdW-DF2, 0.33 (37%) in r²SCAN+rVV10, 0.18 (21%) in optB88-vdW and 0.27 (30%) in RPBE. These are too few for a pass.", "A lower arrangement may exist. A fragment that is no step's reactant has seldom had such a start.", "Of 161 random states and tops on covered faces, a search twice as long from another seed found one lower by over 0.1 eV for 29 (18%), by 1.12 eV at most, and only a higher one for 25. It found one for 1 of the 2 that had none.", "In 14 random cases with no spin in the narrower cells, VASP's r²SCAN+rVV10 gave the saddles' heights over their two ends within 0.008 eV of this program's on average (1.0% of their mean size), and 0.04 eV at worst."], "outcome": "The top is a saddle that was converged on DFT's forces, with a negative curvature along its mode. DFT relaxations from its two sides gave the structures before and after it. Those could stop at 0.05 eV/Å, so either may be a shelf and no true minimum.", "top_above_the_reactants_eV": {"covered": {"rev-vdW-DF2": 0.29, "r²SCAN+rVV10": 0.26, "optB88-vdW": 0.35, "RPBE": 0.01, "range": "0.34 eV, 149% of their mean size (0.09 eV without RPBE)"}, "clean": {"rev-vdW-DF2": 0.01, "r²SCAN+rVV10": 0.01, "optB88-vdW": 0.03, "RPBE": 0.02}}, "top_above_the_free_molecule_eV": {"covered": {"rev-vdW-DF2": -2.67, "r²SCAN+rVV10": -3.34, "optB88-vdW": -2.46, "RPBE": 0.71, "range": "4.05 eV, 176% of their mean size (0.88 eV without RPBE)", "signs": "differ, but only by RPBE's"}, "clean": {"rev-vdW-DF2": -4.9, "r²SCAN+rVV10": -5.62, "optB88-vdW": -4.7, "RPBE": -2.33}}, "rise_of_the_top_from_the_clean_face_eV": {"rev-vdW-DF2": 2.23, "r²SCAN+rVV10": 2.28, "optB88-vdW": 2.24, "RPBE": 3.04, "range": "0.81 eV, 33% of their mean size (0.05 eV without RPBE)", "signs": "agree"}, "entrance": "PET-MAD pressed the molecule through the layer onto the slab and lifted it off in several ways, and DFT relaxed only the highest point of the lowest one or two, with the height of its centre held and springs that keep its bonds from stretching far, which can raise it. A point whose layer then moved by over 0.8 Å is passed over, so the easiest way in may be lower. It lay 4.3 Å from the slab, and at -0.12 eV against the free molecule in rev-vdW-DF2. So no clear barrier over the gas was seen, but the potential may hide one further in.", "rates": {"about": "By transition-state theory, at kT/h over the highest in free energy of the top and the two sides, with no tunnelling, diffusion or count of equivalent paths. Where two fragments meet, a constant is per site, and is to be multiplied by both coverages. The adsorbate's atoms vibrate harmonically on a rigid slab, with imaginary modes and those under 50 cm⁻¹ raised to that, which understates the entropy of what is loosely bound. They leave out the layer's own vibrations and the entropy of its arrangements. The products apart have no energy here, so no rise to them is counted.", "°C": [200, 300, 400], "forward": {"rev-vdW-DF2_zero_point_change_to_the_top_eV": -0.12, "rev-vdW-DF2_prefactor_over_the_top_at_300_°C_per_s": "5.5e+12", "log10_rate_constant_per_s": {"rev-vdW-DF2": [10.9, 11.2, 11.5], "r²SCAN+rVV10": [11.1, 11.4, 11.7], "optB88-vdW": [10.2, 10.7, 11.1], "RPBE": [13.0, 13.1, 13.1], "range": [2.8, 2.4, 2.0], "range_without_RPBE": [0.9, 0.7, 0.6]}}, "from_the_gas": {"about": "Of an ideal gas that is trapped at every collision, and then either leaves or takes this step, on 15 sites a nm². It assumes a free way to where the path begins, which may be a ready hole in the layer, so the real chance may be orders of magnitude lower.", "collisions_per_site_and_s_at_10_Pa": [4600.0, 4100.0, 3800.0], "log10_chance_per_collision_if_the_way_in_is_free": {"rev-vdW-DF2": [0.0, 0.0, 0.0], "r²SCAN+rVV10": [0.0, 0.0, 0.0], "optB88-vdW": [0.0, 0.0, 0.0], "RPBE": [-15.0, -13.6, -12.6], "range": [15.0, 13.6, 12.6], "range_without_RPBE": [0.0, 0.0, 0.0]}}}, "in_rev-vdW-DF2": {"apart": {"Ir(C2H4)2(Cp)*": "Ir to 5 Ir; C to 1 Ir (×6)"}, "along_the_path": {"before": {"eV_against_the_top_on_the_structures_mesh": -0.01, "parting_Ir1–C16_Å": 2.36, "bonded": "Ir to 5 Ir; C to 1 Ir (×5); C to 2 Ir; H to 1 Ir"}, "top": {"eV_against_the_top_on_the_structures_mesh": 0.0, "parting_Ir1–C16_Å": 2.5, "bonded": "Ir to 5 Ir; C to 1 Ir (×5); C to 2 Ir; H to 1 Ir"}, "after": {"eV_against_the_top_on_the_structures_mesh": -0.53, "parting_Ir1–C16_Å": 3.03, "bonded": "Ir to 5 Ir; C to 1 Ir (×6); C to 2 Ir; H to 1 Ir"}}, "at_the_top": {"bonds_to_the_slab_Å": {"Ir1–Ir(s)": [2.58, 2.65, 2.68, 2.69, 2.7], "C5–Ir(s)": [2.17], "C11–Ir(s)": [2.2, 2.34], "H12–Ir(s)": [1.93], "C14–Ir(s)": [2.19], "C18–Ir(s)": [2.1], "C20–Ir(s)": [2.16], "C22–Ir(s)": [2.25]}, "own_bonds_Å": {"Ir1–C2": 2.09, "C2–C5": 1.49, "Ir1–C8": 2.13, "C8–C11": 1.51, "C11–H12": 1.17, "Ir1–C16": 2.5, "C14–C16": 1.46, "C16–C18": 1.49, "C18–C20": 1.5, "C14–C22": 1.44, "C20–C22": 1.48}, "bader_charge_e": -0.49, "bader_charges_e": {"Ir1": 0.29, "C2": -0.12, "C5": -0.1, "C8": -0.1, "C11": -0.2, "C14": -0.09, "C16": -0.1, "C18": -0.09, "C20": -0.09, "C22": -0.1}, "work_function_eV": {"the_layer_alone": 4.24, "with_it": 3.85}, "wavenumbers_cm-1": "69 96 113 136 143 164 204 218 224 233 252 290 300 350 357 423 441 488 520 564 617 629 656 693 731 745 749 776 788 842 878 895 908 928 938 951 958 981 990 1022 1029 1031 1055 1066 1148 1166 1174 1221 1235 1276 1308 1325 1341 1351 1364 1393 2222 2539 2804 2889 2911 2954 2981 2995 3020 3072 3076 3076 3105", "to_the_nearest_spectators_Å": ["H7–H(l) 1.77", "H23–H(l) 1.78", "H23–H(l) 2.10"], "structure_Å": "Ir1 0.00 0.00 0.73; C2 1.32 -1.02 2.00; H3 1.01 -0.90 3.05; H4 1.40 -2.08 1.71; C5 2.47 -0.17 1.60; H6 3.49 -0.66 1.70; H7 2.49 0.76 2.15; C8 -0.10 1.90 1.69; H9 0.15 1.77 2.76; H10 0.67 2.53 1.20; C11 -1.50 2.41 1.50; H12 -1.41 3.55 1.22; H13 -2.10 2.37 2.41; C14 -1.99 -1.80 2.13; H15 -1.33 -2.49 2.66; C16 -1.91 -0.36 2.30; H17 -1.37 0.10 3.13; C18 -3.21 0.22 1.83; H19 -3.66 1.03 2.41; C20 -4.10 -0.90 1.39; H21 -5.14 -0.90 1.74; C22 -3.29 -2.12 1.59; H23 -3.76 -3.10 1.63; Ir(s) 0.01 1.29 -1.59; Ir(s) 0.52 -1.41 -1.51; Ir(s) 2.35 0.34 -0.51; Ir(s) -2.31 0.94 0.08; Ir(s) -1.74 -1.91 -0.03; Ir(s) -2.80 3.51 -0.12; Ir(s) -4.16 -0.92 -0.78; H(l) 3.82 1.82 2.65; H(l) -2.58 -4.24 2.31; H(l) -5.85 -2.98 1.65"}}, "notes": ["In RPBE the reactant lies above the free molecule at this structure, so barriers and rates from that state mean little there."], "doubts": ["Some of these results are doubtful; see the notes after them."], "notes_on_the_results": {"doubts": ["Ir(C2H4)2(Cp)* has a ring that lies on the surface, and holds its Ir by only one carbon, so it's well on the way to splitting.", "Ir(C2H4)2(Cp)* on the clean face has a ring that lies on the slab, and holds its Ir by only one carbon, so it's well on the way to splitting.", "In rev-vdW-DF2 1 of 5 starts of Ir(C2H4)2(Cp)* on the clean face didn't stay as they were. The lowest of those became Ir(CH2CH)(C2H4)(Cp)* + H*, 0.21 eV above the given state, which may be short-lived.", "On PET-MAD 14 of 112 starts of Ir(C2H4)2(Cp)* on the clean face broke up, so it may split as it lands. Its state is only the lowest that stayed whole.", "On a rigid slab the saddle has no imaginary mode, so its lowest one is left out of the rates."]}, "run_times": ["a search for a fragment's layers with the learned potential PET-MAD (220 atoms): 7,544 s on 16 vCPUs (AMD EPYC).", "anneals by molecular dynamics, and relaxations with a learned potential, and not DFT (150 atoms): 92 s on one shared H100.", "relaxations with a learned potential, and not DFT (150 atoms): 2 s on one shared H100.", "rev-vdW-DF2 relaxation of a slab in our DFT code, 4 runs (150 atoms): 554 to 1,380 s each on 16 vCPUs (AMD EPYC).", "rev-vdW-DF2 single point on a slab in our DFT code, with a search for lower electronic states, 4 runs (150 to 173 atoms): 77 to 819 s each on 16 vCPUs (AMD EPYC, Intel Xeon).", "a search for a fragment's poses with the learned potential PET-MAD (143 atoms): 3,011 s on 16 vCPUs (Intel Xeon).", "a search for a step's saddles with the learned potential PET-MAD, 3 runs (143 to 173 atoms): 1,570 to 9,884 s each on 16 vCPUs (AMD EPYC, Intel Xeon).", "a search for a fragment's poses among spectators with the learned potential PET-MAD (173 atoms): 2,314 s on 16 vCPUs (Intel Xeon).", "rev-vdW-DF2 search for a saddle and its ends in our DFT code, with the learned potential PET-MAD choosing the steps, 2 runs (173 atoms): 988 to 1,704 s each on 16 vCPUs (AMD EPYC).", "r²SCAN+rVV10 single point on a slab in our DFT code, with a search for lower electronic states, 2 runs (150 to 173 atoms): 256 to 275 s each on 16 vCPUs (AMD EPYC).", "optB88-vdW single point on a slab in our DFT code, with a search for lower electronic states, 2 runs (150 to 173 atoms): 95 to 316 s each on 16 vCPUs (AMD EPYC, Intel Xeon).", "RPBE single point on a slab in our DFT code, with a search for lower electronic states, 2 runs (150 to 173 atoms): 76 to 81 s each on 16 vCPUs (AMD EPYC).", "rev-vdW-DF2 force constants of an adsorbate by finite differences in our DFT code, 4 runs (173 atoms): 1,277 to 3,220 s each on 16 vCPUs (AMD EPYC, Intel Xeon)."]}